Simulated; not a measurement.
{"formula": "Cs3AuGe4", "space_group": "Pmmn", "property": "relaxed structure and formation energy", "method": {"name": "r²SCAN", "program": "dft", "known_error": "On alloys and other crystals with few anions or none in our tests, it missed measured formation enthalpies by 0.05 eV per atom and volumes by 1.5% on average. Its competing phases and elements may have used one too. Put on one zero, their energies agreed within 0.13 meV per atom in nine of ten, but about one magnetic run in fifty ended in another state."}, "notes": ["A learned potential took the relaxation's first steps, and DFT finished it. No distortion of lower symmetry was looked for, except any that an order of spins or orbitals brings, so the crystal may be unstable against one.", "The values with spin–orbit coupling rest on a further run, with no atom moved. All the others leave it out.", "The hull is built from a list of measured and predicted phases of these elements, in the same method. Most of those were relaxed by a learned potential and then loosely by DFT, which in a few left the potential's cell as it was.", "In our tests the cohesive energies of 22 transition metals missed by 0.4 eV per atom on average, and a compound carries its elements' errors in proportion.", "A label such as Cs1 counts that element's sites, in the structure's order.", "The formation energy is relative to bcc Cs, fcc Au and diamond Ge.", "Our list of phases has no other structure of this formula, so none was compared.", "In an intermetallic compound, boride, carbide or silicide of a transition metal, the gap in r²SCAN can be too wide as well as too narrow.", "With spin–orbit coupling a gap in r²SCAN is usually too narrow, so it needn't be nearer the real one than the gap without."], "structure": {"origin_choice": 2, "cell": {"a": 7.268, "b": 13.158, "c": 6.162}, "sites": [["Cs", "2a", 0.25, 0.25, 0.0675], ["Cs", "4e", 0.25, 0.0159, 0.6572], ["Au", "2b", 0.25, 0.75, 0.8027], ["Ge", "4e", 0.25, 0.6461, 0.1658], ["Ge", "4f", 0.5636, 0.25, 0.564]], "relaxed_in": "r²SCAN", "before_relaxation": {"source": "a measured one from the Crystallography Open Database", "space_group": "Pmmn", "origin_choice": 2, "cell": {"a": 7.179, "b": 12.993, "c": 6.122}, "sites": [["Cs", "2a", 0.25, 0.25, 0.0727], ["Cs", "4e", 0.25, 0.0169, 0.6573], ["Au", "2b", 0.25, 0.75, 0.7997], ["Ge", "4e", 0.25, 0.6448, 0.163], ["Ge", "4f", 0.5617, 0.25, 0.5672]]}}, "values": {"formation_energy_eV_per_atom": -0.344, "energy_above_hull_meV_per_atom": 0, "cohesive_energy_eV_per_atom": 2.97, "band_gap_eV": 1.1, "gap_is_direct": false, "least_direct_gap_eV": 1.2, "density_g_per_cm3": 4.99, "volume_Å3_per_atom": 36.83, "magnetic_order": "none", "formation_energy_with_spin_orbit_eV_per_atom": -0.345, "band_gap_with_spin_orbit_eV": 0.99, "least_direct_gap_with_spin_orbit_eV": 1.1, "dimensions_of_bonding": 3, "is_polar": false, "nearest_neighbours_Å": {"Ge–Ge": 2.54, "Au–Ge": 2.62, "Cs–Au": 3.61}, "neighbours": {"Cs1": "2 Au at 3.72 Å, 8 Ge (2 at 3.81, 2 at 3.85 and 4 at 4.14 Å) and 4 Cs (2 at 3.98 and 2 at 4.76 Å)", "Cs2": "1 Au at 3.61 Å, 8 Ge at 3.70 to 4.16 Å and 4 Cs (1 at 3.98, 2 at 4.14 and 1 at 4.76 Å)", "Au": "4 Ge (2 at 2.62 and 2 at 2.63 Å) and 4 Cs (2 at 3.61 and 2 at 3.72 Å)", "Ge1": "3 Ge (2 at 2.54 and 1 at 2.73 Å), 1 Au at 2.62 Å and 6 Cs at 3.70 to 4.16 Å [1 more Au at 4.16 Å]", "Ge2": "3 Ge (2 at 2.54 and 1 at 2.71 Å), 1 Au at 2.63 Å and 6 Cs at 3.81 to 3.99 Å"}, "lowest_mixture_of_other_formulas": [{"formula": "Cs4Ge9", "space_group": "I4mm", "share_of_atoms": 0.418, "formation_energy_eV_per_atom": -0.215, "structure_is_from": "our own calculations"}, {"formula": "CsGe", "space_group": "P-43n", "share_of_atoms": 0.35, "formation_energy_eV_per_atom": -0.318, "structure_is_from": "the Materials Project"}, {"formula": "Cs4Au7Ge2", "space_group": "R-3m", "share_of_atoms": 0.232, "formation_energy_eV_per_atom": -0.386, "structure_is_by_analogy": true}], "energy_above_that_mixture_meV_per_atom": -54}, "measured": ["Measured at an unlisted temperature: a = 7.179 Å, b = 12.993 Å and c = 6.122 Å (Zachwieja and Wlodarski, Zeitschrift für anorganische und allgemeine Chemie, 2004; COD 1510108). The relaxed volume is 3.2% larger. In the measured cell, the relaxed fractional coordinates put every atom within 0.04 Å of its measured place.", "Measured: volume 35.69 Å³/atom (diffraction)."], "notes_on_the_results": {"notes": ["The relaxed crystal is itself among the listed phases, one from the Materials Project, and the Materials Project or the COD lists a sample in its space group.", "No moments survive from a start with parallel spins.", "The band gap is indirect, from a point near k = (0.25, 0.37, 0) to the zone-boundary point k = (0.5, 0.5, 0). At their nearest, the two edges' k-points lie 0.23 Å⁻¹ apart. The least direct gap lies at a point near k = (0.33, 0.5, 0). Here k is in the reciprocal axes of the conventional cell."]}, "run_times": {"relaxation_and_ground_state": ["r²SCAN single point, 2 runs (16 atoms): 10 s (12 k-points) and 29 s (18 k-points, spin-polarised) on 4 vCPUs (AMD EPYC).", "r²SCAN relaxation (16 atoms, 18 k-points, 6 steps): 36 s on 4 vCPUs (AMD EPYC).", "r²SCAN relaxation (16 atoms, 64 k-points, 2 steps): 14 s on 16 vCPUs (AMD EPYC).", "r²SCAN single point with band energies, 2 runs (16 atoms, 18 k-points): 13 s (bands at 30 k-points) and 16 s (bands at 49 k-points) on 16 vCPUs (AMD EPYC).", "r²SCAN single point with band energies, 3 runs (16 atoms, 18 k-points): from 20 s (bands at 10 k-points) to 31 s (bands at 17 k-points) on 4 vCPUs (AMD EPYC), summing to 78 s.", "r²SCAN+SOC single point with band energies, 2 runs (16 atoms, 12 k-points): 25 s (with a search for the band edges over many further k-points) and 28 s (bands at 13 k-points) on 16 vCPUs (AMD EPYC).", "Together these used 36 vCPU-minutes."]}}